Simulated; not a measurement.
{"formula": "TaSeO5", "space_group": "P1", "property": "relaxed structure and formation energy", "method": {"name": "r²SCAN", "program": "dft", "known_error": "On oxides and halides in our tests, it missed measured formation enthalpies by 0.07 eV per atom and volumes by 1% on average. Its competing phases and elements may have used any of our builds. Put on one zero, their energies agreed within 0.13 meV per atom in nine of ten, but about one magnetic run in fifty ended in another state."}, "notes": ["A learned potential took the relaxation's first steps, and DFT finished it. No distortion of lower symmetry was looked for, except any that an order of spins or orbitals brings, so the crystal may be unstable against one.", "The values with spin–orbit coupling rest on a further run, with no atom moved. All the others leave it out.", "The hull is built from a list of measured and predicted phases of these elements, in the same method. Most of those were relaxed by a learned potential and then loosely by DFT, which in a few left the potential's cell as it was.", "In our tests the cohesive energies of 22 transition metals missed by 0.4 eV per atom on average, and a compound carries its elements' errors in proportion.", "A label such as Ta1 counts that element's sites, in the structure's order.", "The formation energy is relative to bcc Ta, trigonal Se and O₂ molecules.", "Our list of phases has no other structure of this formula, so none was compared.", "In a wide-gap oxide of Ti, V, Nb, Ta, Mo or W, the gap in r²SCAN is typically 0 to 15% below the measured edge of absorption, by our tests."], "values": {"formation_energy_eV_per_atom": -1.804, "energy_above_hull_meV_per_atom": 88, "cohesive_energy_eV_per_atom": 5.33, "band_gap_eV": 3.66, "gap_is_direct": false, "least_direct_gap_eV": 3.84, "density_g_per_cm3": 5.21, "volume_Å3_per_atom": 15.49, "magnetic_order": "none", "formation_energy_with_spin_orbit_eV_per_atom": -1.8, "band_gap_with_spin_orbit_eV": 3.6, "least_direct_gap_with_spin_orbit_eV": 3.77, "dimensions_of_bonding": 3, "is_polar": true, "nearest_neighbours_Å": {"Se–O": 1.6, "Ta–O": 1.73}, "neighbours": {"Ta1": "6 O at 1.90 to 2.11 Å [TaO₆ octahedron, uneven bonds, angles 85 to 94°]", "Ta2": "5 O (1 at 1.73 and 4 at 1.94 to 2.07 Å) [TaO₅ square pyramid]", "Se1": "3 O (1 at 1.68, 1 at 1.71 and 1 at 1.72 Å) [SeO₃ trigonal pyramid]", "Se2": "4 O (1 at 1.60, 2 at 1.65 and 1 at 1.67 Å) [SeO₄ tetrahedron, angles 104 to 115°]", "O1": "1 Ta at 1.73 Å", "O2, O4, O5, O6, O8 and O10": "1 Se at 1.65 to 1.72 Å and 1 Ta at 1.94 to 2.11 Å (Se–O–Ta 135 to 141°)", "O3 and O9": "2 Ta at 1.90 to 1.95 Å (156 to 159° apart)", "O7": "1 Se at 1.60 Å"}, "shortest_distances_of_other_pairs_Å": {"Ta–Ta": 3.77}, "lowest_mixture_of_other_formulas": [{"formula": "Ta2O3(SeO3)2", "space_group": "P2_1/c", "share_of_atoms": 0.929, "formation_energy_eV_per_atom": -2.035, "structure_is_by_analogy": true}, {"formula": "O2", "space_group": "C2/m", "share_of_atoms": 0.071, "formation_energy_eV_per_atom": -0.028, "structure_is_from": "the Materials Project"}], "energy_above_that_mixture_meV_per_atom": 88}, "structure": {"cell": {"a": 5.283, "b": 6.853, "c": 7.199, "alpha": 104.32, "beta": 111.78, "gamma": 104.52}, "sites": [["Ta", "1a", 0, 0, 0], ["Ta", "1a", 0.4033, 0.5065, 0.5097], ["Se", "1a", 0.4036, 0.1203, 0.7352], ["Se", "1a", 0.5758, 0.8408, 0.2468], ["O", "1a", 0.1109, 0.5727, 0.5155], ["O", "1a", 0.2239, 0.1607, 0.8874], ["O", "1a", 0.229, 0.2152, 0.2868], ["O", "1a", 0.272, 0.833, 0.0527], ["O", "1a", 0.5104, 0.3721, 0.7348], ["O", "1a", 0.4649, 0.6073, 0.276], ["O", "1a", 0.7304, 0.053, 0.4652], ["O", "1a", 0.7217, 0.1501, 0.9455], ["O", "1a", 0.7427, 0.7656, 0.7288], ["O", "1a", 0.789, 0.8129, 0.1313]], "relaxed_in": "r²SCAN", "before_relaxation": {"source": "a calculated one from the Alexandria database", "space_group": "P1", "cell": {"a": 5.404, "b": 6.823, "c": 7.293, "alpha": 105.38, "beta": 111.43, "gamma": 102.74}, "sites": [["Ta", "1a", 0, 0, 0], ["Ta", "1a", 0.4154, 0.5131, 0.5122], ["Se", "1a", 0.4025, 0.117, 0.7322], ["Se", "1a", 0.5769, 0.8444, 0.2509], ["O", "1a", 0.1473, 0.6128, 0.5232], ["O", "1a", 0.2212, 0.1514, 0.8862], ["O", "1a", 0.2213, 0.2225, 0.2831], ["O", "1a", 0.2659, 0.8243, 0.0576], ["O", "1a", 0.4869, 0.3732, 0.7329], ["O", "1a", 0.4955, 0.6069, 0.2837], ["O", "1a", 0.7138, 0.0605, 0.4693], ["O", "1a", 0.7212, 0.1519, 0.941], ["O", "1a", 0.7573, 0.7579, 0.7348], ["O", "1a", 0.7913, 0.8226, 0.1345]]}}, "notes_on_the_results": {"notes": ["Through its 6 O, Ta1 shares corners with 2 Ta (Ta–O–Ta 156 to 159°) and 4 Se. Through its 5 O, Ta2 shares corners with 2 Ta (Ta–O–Ta 156 to 159°) and 2 Se. Through its 3 O, Se1 shares corners with 3 Ta. Through its 4 O, Se2 shares corners with 3 Ta.", "No moments survive from a start with parallel spins.", "The band gap is indirect, from the zone-boundary point k = (0.5, 0, −0.5) to a point near k = (0.01, 0.19, −0.37). The least direct gap lies at the zone-boundary point k = (0, 0, 0.5). Here k is in the reciprocal axes of the conventional cell."]}, "run_times": {"relaxation_and_ground_state": ["The learned potential PET-MAD, first guess at the structure, which DFT may not use (14 atoms): 14 s on 4 vCPUs (Intel Xeon).", "r²SCAN single point, 3 runs (14 atoms): from 10 s (36 k-points) to 75 s (210 k-points) on 4 vCPUs (Intel Xeon), summing to 2.0 min.", "r²SCAN relaxation (14 atoms, 48 k-points, 10 steps): 54 s on 4 vCPUs (Intel Xeon Platinum 8259CL).", "r²SCAN single point with band energies, 2 runs (14 atoms, 48 k-points): 15 s (bands at 30 k-points) and 48 s (bands at 162 k-points) on 4 vCPUs.", "r²SCAN single point with band energies (14 atoms, 48 k-points, bands at 68 k-points): 3 s on one H100 GPU.", "r²SCAN+SOC single point with band energies (14 atoms, 36 k-points, bands at 12 k-points): 67 s on 4 vCPUs (Intel Xeon).", "Together these used 21 vCPU-minutes and 3 s of an H100."]}}